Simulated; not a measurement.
{"series": "Responses to fields and strains: Fluorite oxides with 2 Sc on cation sites and 1 anion vacancy, in a cell of 32 formula units, as a (111) film at +2% strain", "what_changes": "the host", "about": "These values are gathered from the members' own records, and the series may have further members that aren't given here. A pair of members is compared in the methods that have both. The methods disagree on it if two put it in opposite orders, each by more than any stated margin, and it's otherwise too close to tell if one is within that margin. Signs are counted likewise. A percentage is null where the mean size is within the margin. Agreement between methods doesn't show that they're right.", "quantities": [{"quantity": "the polar phase's static permittivity normal to the film", "methods_and_checks": ["DFT, for one domain at 0 K, from structures that the learned potential PET-MAD proposed. Each functional has its own relaxations. Against measurements, the static permittivity of stress-free cells in r²SCAN+rVV10 had errors of −31 to +145% (8 values) in HfO2 and its alloys and −11 to +27% (6 values) in ZrO2 and its alloys."], "members": [{"member": "Hf0.5Zr0.5O2", "r²SCAN+rVV10": 24.1, "r²SCAN": 24.9, "PBEsol": 25.6, "LDA": 24.3}, {"member": "HfO2", "r²SCAN+rVV10": 21.7, "r²SCAN": 22.5, "PBEsol": 23.2, "LDA": 22.1}, {"member": "ZrO2", "r²SCAN+rVV10": 27.4, "r²SCAN": 28.4, "PBEsol": 28.9, "LDA": 27.5}], "agreement": {"margin": 0.3, "all methods": {"on_each_member's_sign": {"agree": 3, "disagree": 0}, "on_each_pair's_order": {"agree": 3, "disagree": 0}}, "r²SCAN against r²SCAN+rVV10": {"on_each_member's_sign": {"agree": 3, "disagree": 0}, "on_each_pair's_order": {"agree": 3, "disagree": 0}, "mean_difference": 0.867, "mean_absolute_difference_as_percent_of_the_mean_size": 3.6, "mean_absolute_difference_in_changes_between_members_as_percent_of_their_mean_size": 3.5}, "PBEsol against r²SCAN+rVV10": {"on_each_member's_sign": {"agree": 3, "disagree": 0}, "on_each_pair's_order": {"agree": 3, "disagree": 0}, "mean_difference": 1.5, "mean_absolute_difference_as_percent_of_the_mean_size": 6.1, "mean_absolute_difference_in_changes_between_members_as_percent_of_their_mean_size": 0.0}, "LDA against r²SCAN+rVV10": {"on_each_member's_sign": {"agree": 3, "disagree": 0}, "on_each_pair's_order": {"agree": 3, "disagree": 0}, "mean_difference": 0.233, "mean_absolute_difference_as_percent_of_the_mean_size": 1.0, "mean_absolute_difference_in_changes_between_members_as_percent_of_their_mean_size": 5.3}}}, {"quantity": "the polar phase's e33, in C/m²", "methods_and_checks": ["DFT, for one domain at 0 K, from structures that the learned potential PET-MAD proposed. Each functional has its own relaxations. Signs are for an axis along the polarisation, as counted from the fluorite structure. This quantity wasn't checked against measurements in HfO2 or ZrO2."], "members": [{"member": "Hf0.5Zr0.5O2", "r²SCAN+rVV10": -1.22, "r²SCAN": -1.26, "PBEsol": -1.19, "LDA": -1.2}, {"member": "HfO2", "r²SCAN+rVV10": -1.24, "r²SCAN": -1.35, "PBEsol": -1.21, "LDA": -1.17}, {"member": "ZrO2", "r²SCAN+rVV10": -1.33, "r²SCAN": -1.35, "PBEsol": -1.29, "LDA": -1.31}], "agreement": {"margin": 0.015, "all methods": {"on_each_member's_sign": {"agree": 3, "disagree": 0}, "on_each_pair's_order": {"agree": 1, "disagree": 1, "too_close_to_tell": 1}}, "r²SCAN against r²SCAN+rVV10": {"on_each_member's_sign": {"agree": 3, "disagree": 0}, "on_each_pair's_order": {"agree": 2, "disagree": 0, "too_close_to_tell": 1}, "mean_difference": -0.0567, "mean_absolute_difference_as_percent_of_the_mean_size": 4.5, "mean_absolute_difference_in_changes_between_members_as_percent_of_their_mean_size": 81.8}, "PBEsol against r²SCAN+rVV10": {"on_each_member's_sign": {"agree": 3, "disagree": 0}, "on_each_pair's_order": {"agree": 3, "disagree": 0}, "mean_difference": 0.0333, "mean_absolute_difference_as_percent_of_the_mean_size": 2.6, "mean_absolute_difference_in_changes_between_members_as_percent_of_their_mean_size": 9.1}, "LDA against r²SCAN+rVV10": {"on_each_member's_sign": {"agree": 3, "disagree": 0}, "on_each_pair's_order": {"agree": 2, "disagree": 1}, "mean_difference": 0.0367, "mean_absolute_difference_as_percent_of_the_mean_size": 2.9, "mean_absolute_difference_in_changes_between_members_as_percent_of_their_mean_size": 45.5}}}, {"quantity": "the polar phase's d33 with its plane clamped, in pm/V", "methods_and_checks": ["DFT, for one domain at 0 K, from structures that the learned potential PET-MAD proposed. Each functional has its own relaxations. Signs are for an axis along the polarisation, as counted from the fluorite structure. This quantity wasn't checked against measurements in HfO2 or ZrO2."], "members": [{"member": "Hf0.5Zr0.5O2", "r²SCAN+rVV10": 0.24, "r²SCAN": 0.2, "PBEsol": 0.53, "LDA": 0.88}, {"member": "HfO2", "r²SCAN+rVV10": 0.06, "r²SCAN": -0.07, "PBEsol": 0.3, "LDA": 0.59}, {"member": "ZrO2", "r²SCAN+rVV10": 1.16, "r²SCAN": 1.23, "PBEsol": 1.52, "LDA": 2.01}], "agreement": {"margin": 0.05, "all methods": {"on_each_member's_sign": {"agree": 2, "disagree": 1}, "on_each_pair's_order": {"agree": 3, "disagree": 0}}, "r²SCAN against r²SCAN+rVV10": {"on_each_member's_sign": {"agree": 2, "disagree": 1}, "on_each_pair's_order": {"agree": 3, "disagree": 0}, "mean_difference": -0.0333, "mean_absolute_difference_as_percent_of_the_mean_size": 16.4, "mean_absolute_difference_in_changes_between_members_as_percent_of_their_mean_size": 18.2}, "PBEsol against r²SCAN+rVV10": {"on_each_member's_sign": {"agree": 3, "disagree": 0}, "on_each_pair's_order": {"agree": 3, "disagree": 0}, "mean_difference": 0.297, "mean_absolute_difference_as_percent_of_the_mean_size": 61.0, "mean_absolute_difference_in_changes_between_members_as_percent_of_their_mean_size": 10.9}, "LDA against r²SCAN+rVV10": {"on_each_member's_sign": {"agree": 3, "disagree": 0}, "on_each_pair's_order": {"agree": 3, "disagree": 0}, "mean_difference": 0.673, "mean_absolute_difference_as_percent_of_the_mean_size": 138.4, "mean_absolute_difference_in_changes_between_members_as_percent_of_their_mean_size": 29.1}}}, {"quantity": "the tetragonal phase's static permittivity normal to the film, with its fourfold axis at about 55° to the film's normal", "methods_and_checks": ["DFT, for one domain at 0 K, from structures that the learned potential PET-MAD proposed. Each functional has its own relaxations. Against measurements, the static permittivity of stress-free cells in r²SCAN+rVV10 had errors of −31 to +145% (8 values) in HfO2 and its alloys and −11 to +27% (6 values) in ZrO2 and its alloys."], "members": [{"member": "Hf0.5Zr0.5O2", "note": "In every method the tetragonal cell has distorted with the cell's own period, and only 46 to 50% of the Hf and Zr that could have eight bonds keep them. That can halve its permittivity.", "r²SCAN+rVV10": 25.7, "r²SCAN": 26.4, "PBEsol": 27.2, "LDA": 25.4}, {"member": "HfO2", "note": "In every method the tetragonal cell has distorted with the cell's own period, and only 30 to 46% of the Hf and Zr that could have eight bonds keep them. That can halve its permittivity.", "r²SCAN+rVV10": 24.6, "r²SCAN": 25.2, "PBEsol": 26.0, "LDA": 27.5}, {"member": "ZrO2", "note": "In every method the tetragonal cell has distorted with the cell's own period, and only 46 to 69% of the Hf and Zr that could have eight bonds keep them. That can halve its permittivity.", "r²SCAN+rVV10": 27.6, "r²SCAN": 27.6, "PBEsol": 28.3, "LDA": 27.8}], "agreement": {"margin": 0.3, "all methods": {"on_each_member's_sign": {"agree": 3, "disagree": 0}, "on_each_pair's_order": {"agree": 1, "disagree": 1, "too_close_to_tell": 1}}, "r²SCAN against r²SCAN+rVV10": {"on_each_member's_sign": {"agree": 3, "disagree": 0}, "on_each_pair's_order": {"agree": 3, "disagree": 0}, "mean_difference": 0.433, "mean_absolute_difference_as_percent_of_the_mean_size": 1.7, "mean_absolute_difference_in_changes_between_members_as_percent_of_their_mean_size": 23.3}, "PBEsol against r²SCAN+rVV10": {"on_each_member's_sign": {"agree": 3, "disagree": 0}, "on_each_pair's_order": {"agree": 3, "disagree": 0}, "mean_difference": 1.2, "mean_absolute_difference_as_percent_of_the_mean_size": 4.6, "mean_absolute_difference_in_changes_between_members_as_percent_of_their_mean_size": 26.7}, "LDA against r²SCAN+rVV10": {"on_each_member's_sign": {"agree": 3, "disagree": 0}, "on_each_pair's_order": {"agree": 1, "disagree": 1, "too_close_to_tell": 1}, "mean_difference": 0.933, "mean_absolute_difference_as_percent_of_the_mean_size": 4.4, "mean_absolute_difference_in_changes_between_members_as_percent_of_their_mean_size": 106.7}}}, {"quantity": "the monoclinic phase's static permittivity normal to the film, with its long axis (when stress-free) at about 55° to the film's normal, its twofold axis at about 55° to the film's normal and the normal within its obtuse angle", "methods_and_checks": ["DFT, for one domain at 0 K, from structures that the learned potential PET-MAD proposed. Each functional has its own relaxations. Against measurements, the static permittivity of stress-free cells in r²SCAN+rVV10 had errors of −31 to +145% (8 values) in HfO2 and its alloys and −11 to +27% (6 values) in ZrO2 and its alloys."], "members": [{"member": "Hf0.5Zr0.5O2", "r²SCAN+rVV10": 19.8, "r²SCAN": 20.2, "PBEsol": 20.6, "LDA": 19.6}, {"member": "HfO2", "r²SCAN+rVV10": 18.7, "r²SCAN": 19.1, "PBEsol": 19.6, "LDA": 18.7}, {"member": "ZrO2", "r²SCAN+rVV10": 21.7, "r²SCAN": 22.0, "PBEsol": 22.4, "LDA": 21.0}], "agreement": {"margin": 0.2, "all methods": {"on_each_member's_sign": {"agree": 3, "disagree": 0}, "on_each_pair's_order": {"agree": 3, "disagree": 0}}, "r²SCAN against r²SCAN+rVV10": {"on_each_member's_sign": {"agree": 3, "disagree": 0}, "on_each_pair's_order": {"agree": 3, "disagree": 0}, "mean_difference": 0.367, "mean_absolute_difference_as_percent_of_the_mean_size": 1.8, "mean_absolute_difference_in_changes_between_members_as_percent_of_their_mean_size": 3.3}, "PBEsol against r²SCAN+rVV10": {"on_each_member's_sign": {"agree": 3, "disagree": 0}, "on_each_pair's_order": {"agree": 3, "disagree": 0}, "mean_difference": 0.8, "mean_absolute_difference_as_percent_of_the_mean_size": 4.0, "mean_absolute_difference_in_changes_between_members_as_percent_of_their_mean_size": 6.7}, "LDA against r²SCAN+rVV10": {"on_each_member's_sign": {"agree": 3, "disagree": 0}, "on_each_pair's_order": {"agree": 3, "disagree": 0}, "mean_difference": -0.3, "mean_absolute_difference_as_percent_of_the_mean_size": 1.5, "mean_absolute_difference_in_changes_between_members_as_percent_of_their_mean_size": 23.3}}}]}